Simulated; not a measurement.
{"step": "Si2Cl6* → 2 SiCl3*", "face": "NiSi(010)", "about": "Part of a network of reactions for the thermal atomic layer deposition of NiSi on itself. The slab was cut from the crystal at rev-vdW-DF2's lattice (a = 5.156, b = 3.364, c = 5.600 Å), and is 6.7 Å thick, with its lowest 40% of atoms held and Ni and Si outermost. In rev-vdW-DF2 its surface energy is 16% above that of the lowest face that was tried, (111), at chemical potentials midway between those of the film's equilibria with its two neighbouring solids. In rev-vdW-DF2's tests of this slab with Cl, CO and an adatom, a finer k-mesh than the energies' moved an energy of adsorption by up to 0.01 eV (0.9%), a wider cell (where the site was the same) by 0.05 eV (3.9%), and more held layers by 0.03 eV (2.3%), where the percentages are of those energies' mean size. Large adsorbates in the wide cell also shift the top atoms sideways, by up to 0.5 Å, which those tests don't cover. ", "method": "Plane-wave PAW DFT in our DFT code. rev-vdW-DF2 made the structures and vibrations, from starts that learned potentials proposed, and r²SCAN+rVV10, optB88-vdW and RPBE are single points on those structures. optB88-vdW is close kin to rev-vdW-DF2, so their agreement shows little, and RPBE has no dispersion, so it binds large fragments too weakly. A star marks what is adsorbed. Each fragment is alone in its cell on a clean face, where a film that grows is crowded and rough. Energies are electronic, with no zero-point energy unless they say so. The slab is Ni40Si40, with its lowest 32 atoms held, in a cell of 1.16 nm² by 25 Å, with a dipole correction. Its k-mesh is 2×2 shifted for structures and 3×3 shifted for energies, which are extrapolated from a Gaussian smearing of 0.2 eV. Each energy had a search for lower electronic states. rev-vdW-DF2's also tested for a magnet, and the other methods have spin only where it found one. Wavenumbers are with the slab held still, so by the reduced mass the stretch of a bond to one of its atoms is too low, by up to about half where that atom is much the lighter. Reactants and products are each at their lowest found, and apart, from runs that aren't among those timed here. For a metal complex that any cycle doses, a whole silane, H2, O2, O3 and N2O, that is only among the forms in which it lands from the gas. Free molecules and solids were relaxed in rev-vdW-DF2 too, in cells and meshes of their own, and each method has one cutoff for them and the slab. Atoms count as bonded within 1.22 times the sum of their covalent radii plus 0.1 Å, and hollows of different stacking aren't told apart.", "search": "The learned potential PET-MAD began 36 scans and 80 guesses with the bonds half made, and refined the lowest. Another learned potential climbed from 32 copies of the lowest tops. DFT tried 2 of the lowest paths, and a lower one may exist. Moves between sites and conformers are taken to be faster than the step. One calculator jumped between all these structures, which is the likely cause of any warning on its trajectory's energy.", "known_errors": ["Against 15 barriers of small molecules on Ru, Rh, Ir and NiAl, derived from measurements (three are those of functionals that match molecular beams, one of them RPBE), the mean absolute error was 0.41 eV (46% of the mean size) in rev-vdW-DF2, 0.50 (55%) in r²SCAN+rVV10, 0.35 (39%) in optB88-vdW and 0.16 (18%) in RPBE. On average rev-vdW-DF2 put the 7 from the gas 0.56 eV (77%) too low, the 5 splittings on the surface 0.29 eV (31%) too low and the 3 recombinations 0.28 eV (22%) too high. In rev-vdW-DF2, 29 differences between them of over 0.2 eV (0.87 on average) were 58% off, and 86% had the right sign. So rev-vdW-DF2 missed our pass mark (0.2 eV and 25%, with differences under 50% off and 85% right in sign). RPBE met it. Trends between faces are barely tested. No measured case had a halogen, a precursor or a large ligand, or was on Mo or a silicide.", "A random 162 steps were searched again on PET-MAD alone, about three times as hard and from another seed. In rev-vdW-DF2 its top was over 0.1 eV lower (about 14% of a typical barrier) in 24, and that much higher in 11. Only 10 of the lower ones were converged saddles that lead to the products, and those were at most 0.5 eV lower.", "As a test of the program alone, VASP made r²SCAN+rVV10 single points on the same structures for 1099 steps of smaller fragments without spin. Its barriers differed from our DFT code's by a mean 0.004 eV (0.6% of their mean size), and by at most 0.03."], "outcome": "The top is a saddle that was converged on DFT's forces, with a negative curvature along its mode. DFT relaxations from its two sides gave the structures before and after it. Those could stop at 0.05 eV/Å, so either may be a shelf and no true minimum. It's the highest point of a path of several stages, not all of which DFT followed. The reactants are still whole on both sides of this saddle, so it only changes how they're bound. ", "top_above_the_reactants_eV": {"rev-vdW-DF2": 0.27, "r²SCAN+rVV10": 0.24, "optB88-vdW": 0.35, "RPBE": 0.84, "range": "0.60 eV, 141% of their mean size (0.11 eV without RPBE)"}, "top_above_the_free_molecule_eV": {"rev-vdW-DF2": -0.27, "r²SCAN+rVV10": -0.4, "optB88-vdW": -0.36, "RPBE": 1.37, "range": "1.77 eV, 295% of their mean size (0.13 eV without RPBE)", "signs": "differ, but only by RPBE's"}, "reaction_energy_eV": {"rev-vdW-DF2": -1.65, "r²SCAN+rVV10": -1.9, "optB88-vdW": -1.55, "RPBE": -1.12, "range": "0.78 eV, 50% of their mean size (0.35 eV without RPBE)", "signs": "agree"}, "rates": {"about": "By transition-state theory, at kT/h over the highest in free energy of the top and the two sides, with no tunnelling, diffusion or count of equivalent paths. Where two fragments meet, a constant is per site, and is to be multiplied by both coverages. The adsorbate's atoms vibrate harmonically on a rigid slab, with imaginary modes and those under 50 cm⁻¹ raised to that, which understates the entropy of what is loosely bound.", "°C": [200, 300, 400], "forward": {"rev-vdW-DF2_zero_point_change_to_the_top_eV": -0.02, "rev-vdW-DF2_prefactor_over_the_top_at_300_°C_per_s": "1.4e+12", "log10_rate_constant_per_s": {"rev-vdW-DF2": [9.5, 10.0, 10.3], "r²SCAN+rVV10": [9.8, 10.2, 10.5], "optB88-vdW": [8.6, 9.3, 9.7], "RPBE": [3.4, 5.0, 6.0], "range": [6.4, 5.2, 4.5], "range_without_RPBE": [1.2, 0.9, 0.8]}}, "backward": {"rev-vdW-DF2_zero_point_change_to_the_top_eV": -0.01, "rev-vdW-DF2_prefactor_over_the_top_at_300_°C_per_s": "2.2e+12", "log10_rate_constant_per_s": {"rev-vdW-DF2": [-8.1, -4.5, -2.0], "r²SCAN+rVV10": [-10.5, -6.5, -3.7], "optB88-vdW": [-7.9, -4.3, -1.8], "RPBE": [-8.6, -4.9, -2.3], "range": [2.6, 2.2, 1.9], "range_without_RPBE": [2.6, 2.2, 1.9]}}, "from_the_gas": {"about": "Of an ideal gas that is trapped at every collision, and then either leaves or takes this step, on 15 sites a nm².", "collisions_per_site_and_s_at_10_Pa": [4900.0, 4500.0, 4100.0], "log10_chance_per_collision": {"rev-vdW-DF2": [-2.4, -2.7, -2.9], "r²SCAN+rVV10": [-1.1, -1.6, -2.0], "optB88-vdW": [-1.5, -2.0, -2.3], "RPBE": [-19.9, -17.2, -15.2], "range": [18.8, 15.6, 13.2], "range_without_RPBE": [1.3, 1.1, 0.9]}}}, "in_rev-vdW-DF2": {"apart": {"Si2Cl6*": "no bond to the slab", "SiCl3*": "Si to 1 Si; Cl to 1 Ni"}, "along_the_path": {"before": {"eV_against_the_top_on_the_structures_mesh": -0.28, "parting_Si2–Si5_Å": 2.37, "bonded": "no bond to the slab"}, "top": {"eV_against_the_top_on_the_structures_mesh": 0.0, "parting_Si2–Si5_Å": 2.36, "bonded": "Cl to 1 Ni"}, "after": {"eV_against_the_top_on_the_structures_mesh": -0.41, "parting_Si2–Si5_Å": 2.41, "bonded": "Cl to 1 Ni (×3); Si to 1 Si"}}, "at_the_top": {"bonds_to_the_slab_Å": {"Cl8–Ni(s)": [2.52]}, "own_bonds_Å": {"Cl1–Si2": 2.07, "Si2–Cl3": 2.08, "Si2–Cl4": 2.05, "Si2–Si5": 2.36, "Si5–Cl6": 2.1, "Si5–Cl7": 2.09, "Si5–Cl8": 2.12}, "bader_charge_e": -0.28, "bader_charges_e": {"Cl1": -0.72, "Si2": 2.06, "Cl3": -0.72, "Cl4": -0.7, "Si5": 1.97, "Cl6": -0.71, "Cl7": -0.73, "Cl8": -0.71}, "work_function_eV": {"clean": 5.01, "with_it": 4.98}, "d_band_centre_of_the_bonded_atoms_when_clean_eV": -1.77, "largest_move_of_a_slab_atom_Å": 0.17, "wavenumbers_cm-1": "76i 25 31 35 52 54 62 81 83 104 125 133 151 174 178 205 218 292 400 448 491 516 534 561", "structure_Å": "Cl1 0.00 0.00 2.83; Si2 1.70 0.99 3.47; Cl3 1.83 2.83 2.49; Cl4 1.41 1.44 5.45; Si5 3.60 -0.35 3.05; Cl6 4.18 -0.70 5.04; Cl7 3.18 -2.30 2.43; Cl8 5.47 0.34 2.34; Ni(s) 6.22 -0.41 0.06"}}, "notes": ["Si2Cl6* is taken as it lands from the gas, with no full bond from its Si to the slab. A form with one may be much lower, and may be the one in which it lands on another face.", "In RPBE the reactant lies above the free molecule at this structure, so that method's rates here mean little."], "run_times": ["a search for a fragment's poses with the learned potential PET-MAD (88 atoms): 598 s on 16 vCPUs (AMD EPYC).", "a search for a step's saddles with the learned potential PET-MAD (88 atoms): 5,177 s on 16 vCPUs (Intel Xeon).", "rev-vdW-DF2 search for a saddle and its ends in our DFT code, with the learned potential PET-MAD choosing the steps (88 atoms): 5,601 s on 16 vCPUs (Intel Xeon).", "rev-vdW-DF2 relaxation of a slab in our DFT code (80 atoms): 40 s on 16 vCPUs (Intel Xeon).", "rev-vdW-DF2 single point on a slab in our DFT code, with a search for lower electronic states, 3 runs (80 to 88 atoms): 38 to 866 s each on 16 vCPUs (Intel Xeon).", "r²SCAN+rVV10 single point on a slab in our DFT code, with a search for lower electronic states, 2 runs (80 to 88 atoms): 252 to 477 s each on 16 vCPUs (Intel Xeon).", "optB88-vdW single point on a slab in our DFT code, with a search for lower electronic states, 2 runs (80 to 88 atoms): 35 to 75 s each on 16 vCPUs (AMD EPYC).", "RPBE single point on a slab in our DFT code, with a search for lower electronic states, 2 runs (80 to 88 atoms): 28 to 42 s each on 16 vCPUs (AMD EPYC).", "searches for saddles and their ends with a learned potential, and not DFT (88 atoms): 21 s on one shared H100.", "rev-vdW-DF2 force constants of an adsorbate by finite differences in our DFT code, 2 runs (88 atoms): 422 to 463 s each on 16 vCPUs (AMD EPYC)."]}